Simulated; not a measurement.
{"formula": "LiSr2(CN2)Br3", "space_group": "Fd-3m", "property": "point defect", "of": {"defect": "Tm on Sr's site"}, "method": {"name": "r²SCAN supercell at one k-point, searched from several starting structures in PBEsol, corrected for its size, and set against HSE06's band edges, with the 4f electrons of Tm held in the core, as many as Tm³⁺ has", "program": "VASP 6.6.1, with our DFT code for the band edges and the permittivity, and pydefect 0.10.1 for the correction", "known_error": "This sort of defect wasn't checked systematically, but donors' levels deeper than 0.1 eV were 0.4 eV from measured ones on average, and anion vacancies' 0.6 eV; any level at which the 4f shell of Tm gains or loses an electron is missing, and so is any charge that needs one; formation energies were 0.5 eV off for Schottky and Frenkel pairs, nearly all in halides, and a like calculation of neutral oxygen vacancies was 0.8 eV off."}, "notes": ["Aligned by the mean electrostatic potential, HSE06's valence-band top lies 0.56 eV below r²SCAN's, and its conduction-band bottom 0.04 eV below r²SCAN's, whose gap is 4.70 eV with the supercell's settings. Unless it is said below, a deep level stays put while those edges move, so its depth changes by that edge's shift.", "The competing phases have Tm only as trivalent, so a real phase with another valence could raise the defect's least cost.", "The 4f electrons of Tm are held in the core, so any band edge, level or trapping that they would bring is left out.", "The remaining notes are on the crystal's structure and ground state.", "The gap in r²SCAN is typically 20 to 30% too narrow, by our tests."], "caution": "Some of these results are doubtful; see the notes after them.", "structure": {"origin_choice": 2, "cell": {"a": 14.632}, "sites": [["Li", "16c", 0, 0, 0], ["Sr", "32e", 0.2783, 0.2783, 0.2783], ["C", "16d", 0.5, 0.5, 0.5], ["N", "32e", 0.4517, 0.4517, 0.4517], ["Br", "48f", 0.3211, 0.125, 0.125]], "relaxed_in": "r²SCAN", "starting_structure": "a calculated one from the Materials Project"}, "values": {"host_band_gap_eV": 5.22, "stable_charges": [1, 0], "further_charges_may_be_stable": true, "transition_levels": [{"charges": "+1/0", "above_valence_band_eV": null, "below_conduction_band_eV": null}], "formation_energy_with_fermi_level_at_valence_band_top_eV": {"+1": -1.72, "0": null}, "formation_energy_with_fermi_level_in_mid_gap_eV": 0.9, "growth_for_these_energies": {"favours_the_defect": "most", "chemical_potentials_from_elements_at_0_K_eV": {"Tm": -3.24, "Sr": -2.25}, "in_equilibrium_with": ["elemental C", "N₂ gas at 1000 K and 1 bar", "solid TmN from the Materials Project", "solid LiSrBr₃ from our own calculations"]}, "unpaired_electrons_outside_4f_shells": {"+1": 0, "0": 1}}, "ground_state": {"method": "r²SCAN", "program": "our DFT code", "energy_above_hull_meV_per_atom": 0, "magnetic_order": "none"}, "notes_on_the_results": {"notes": ["Charges from +1 to −3 were calculated, in a supercell of 72 atoms whose images lie 10.3 Å apart. There, at one mean-value k-point, away from Γ, VASP relaxed 17 defect structures with PBEsol, and then, with r²SCAN, the best at each charge that the defect held. A relaxation stops, often at its first step in the second functional, once it is predicted to gain under 4 meV more in the first or 8 meV in the second, and that gain is counted. One that runs out of steps may have up to 50 meV left. The size correction (after Kumagai and Oba) uses a static permittivity of 12.5.", "The charges' crossing (+1/−3) lies 4.86 eV above the valence-band top.", "At a charge of +1, it has 3 N at 2.24 Å and 3 Br at 3.06 Å, where Sr had 3 N at 2.57 Å and 3 Br at 3.23 Å. At a charge of −3, it has 3 N at 2.13 to 2.39 Å, 1 C at 2.33 Å and 1 Br at 3.15 Å, where Sr had 3 N at 2.57 Å and 3 Br at 3.23 Å (of which 2 Br are now 3.49 to 4.17 Å away), and lies 0.9 Å off the site, and one Sr atom has moved 0.7 Å towards the defect's site. At a charge of 0 the defect has the localised electron. 27% of its orbital is on one Tm, with 38% in all on two N and 20% on one C nearby. The Tm's 3 bonds to N, of 2.24 Å, change by between −0.07 and +0.06 Å, and its 6 bonds to Br, of 3.05 to 3.71 Å, change by between −0.29 and +0.51 Å. At one C, the angle between its two bonds closes from 180° to 146°. Of the atoms that hold it, one C and one Tm close from 3.15 to 2.46 Å.", "At a charge of −1 it or the atoms near it can rearrange, but the best such structure that was found misses being stable by 0.00 eV where it comes nearest: it has 3 N at 2.16 to 2.36 Å, 1 C at 2.28 Å and 1 Br at 3.14 Å, where Sr had 3 N at 2.57 Å and 3 Br at 3.23 Å (of which 2 Br are now 3.65 Å away), and lies 0.7 Å off the site.", "The following capture's numbers are only for information, and aren't settled, since the energy of one of its two charges isn't. At a charge of 0 the defect can capture a hole from the valence-band top, which frees 3.88 eV. The atoms then move, by 8.7 amu^½ Å in mass-weighted distance, and give 2.35 eV to phonons, so the emission peaks at 1.53 eV. Of that relaxation, 0.31 eV is the correction for the cell's size, mostly for the ions' polarisation beyond it. The motion and its forces are only those within the cell. By the forces that set off that motion, the phonons' mean energy is 82 meV, and so the Huang–Rhys factor is 28. That makes the band 1.04 eV wide at half its height in the cold, and 1.08 eV at 300 K. The two states' parabolas cross 0.25 eV up, which is the classical barrier to capture without light. Any error in HSE06's gap passes into these energies.", "At a charge of 0 the electron settles deeply on Tm, whose empty d levels r²SCAN may put far too low, so that charge's energy and levels aren't settled. Whether a charge more negative than 0 is stable isn't known, since that turns on an energy that this method can't give.", "These numbers aren't settled, and are only for information. With the Fermi level at the valence-band top, the formation energy came out at 2.16 eV at a charge of 0, 7.36 eV at −1, 12.79 eV at −2 and 17.74 eV at −3. A localised carrier's energy is from an orbital of the distorted cell without it, and moves with its band edge from r²SCAN to HSE06. Counted from the valence-band top, the runs put the level (+1/0) at 3.88 eV and the level (0/−3) at 5.19 eV.", "Br₂ and N₂ are taken as no richer than at 1000 K and 1 bar, and all else is at 0 K. With the Fermi level less than 1.72 eV above the valence-band top its energy is below zero, so it would form until it had pushed the Fermi level back.", "Only the nearest neighbours are listed, so longer bonds may be left out. HSE06 often makes so wide a gap too narrow, by a few tenths of an eV or, in the widest, by over 2 eV, so levels may lie further from one edge or both than is given, and one just inside the true gap may be missed. The edges' error also passes into the formation energies of charged states, and of those with a shallow or localised carrier."]}, "run_times": {"this_property": ["Our DFT code, r²SCAN single point (36 atoms, 16 k-points): 15 s on 4 vCPUs (Intel Xeon).", "Our DFT code, HSE06 single point (36 atoms, 2×2×2 k-mesh): 86 s on 16 vCPUs (Intel Xeon).", "Our DFT code, r²SCAN single point with band energies (36 atoms, 3×3×3 k-mesh, bands at 4 k-points): 48 s on 4 vCPUs (Intel Xeon).", "Our DFT code, r²SCAN DFPT Γ-point phonons, permittivity and Born charges with their ground state (36 atoms, 16 k-points, further k-points of its own for the field's response): 2.1 min on 16 vCPUs (Intel Xeon).", "pydefect, finite-size charge corrections, 24 runs: 1 to 4 s each on 4 vCPUs, summing to 55 s.", "Its runs, timed or not, include those on the perfect crystal, and any on an element, but not those behind its hull of competing phases."]}}